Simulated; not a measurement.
{"formula": "Sr3SbN", "space_group": "Pm-3m", "property": "lattice thermal conductivity", "of": {"temperature_K": 600}, "method": {"name": "the phonons' Boltzmann equation with three-phonon, four-phonon and isotope scattering, and wave-like tunnelling between branches, on forces from r²SCAN+rVV10", "program": "The DFT code, phono3py 4.13 and FourPhonon 1.3, with our own scripts for the force constants", "known_error": "In our tests near 300 K, some in PBEsol, crystals that were too anharmonic for this method or had imaginary modes came out at 0.3 to 4 times the measured value."}, "notes": ["The crystal is taken as perfectly ordered, and any mixing of its elements on one kind of site, as in a solid solution, would usually lower the conductivity, and greatly if their masses differ widely.", "Wavevectors q are in the reciprocal axes of the conventional cell.", "The values leave out spin–orbit coupling.", "The remaining notes are on the crystal's structure and ground state.", "Without spin–orbit coupling, a narrow gap in r²SCAN+rVV10 of a compound of Sb, Te, Hg or Tl can be too wide as well as too narrow."], "caution": "Some of these results are doubtful; see the notes after them.", "structure": {"cell": {"a": 5.162}, "sites": [["Sr", "3c", 0, 0.5, 0.5], ["Sb", "1a", 0, 0, 0], ["N", "1b", 0.5, 0.5, 0.5]], "relaxed_in": "r²SCAN+rVV10", "starting_structure": "a calculated one from the Materials Project"}, "values": {"conductivity_W_per_m_K": null}, "ground_state": {"method": "r²SCAN+rVV10", "program": "dft", "energy_above_hull_meV_per_atom": 0, "magnetic_order": "none"}, "notes_on_the_results": {"notes": ["The conductivity isn't settled, since at 600 K the calculated widths of its phonons are on average 8.2% of their frequencies, and we trust this perturbation theory only up to 8%. The fitted force constants give no imaginary phonon.", "The solution itself came to 1.34 W/(m K), as a mean over directions. That and the figures below may be far off, and count as no values. In our tests, crystals that were too anharmonic mostly came out at 0.4 to 0.9 times their measured conductivities, but CuI at 4 times. The force constants were fitted to the forces in 74 randomly displaced supercells, with Born charges found by perturbation theory with r²SCAN.", "The heat capacity is 1.48 MJ/(m³ K). In displacements as large as classical thermal motion's, the cubic forces are 21% of the harmonic ones. The strongest bonds set that figure, which says little of a loosely held atom. Over all the modes, most of which carry little heat, the phonons' widths are on average 8.2% of their frequencies. Four-phonon collisions make 23% of the scattering of those that carry the heat.", "Half of the heat is carried by phonons below 68 cm⁻¹, and nine tenths below 311, in a spectrum that reaches 421 and whose widest gap runs from 224 to 252. Half is carried by free paths of over 1.8 nm, in modes that hold 9.3% of the heat capacity. Half is carried by phonons that are faster than 2.2 km/s, and half by those that live longer than 1.2 ps. These medians follow whichever modes still carry the heat, so more scattering can raise them.", "By frequency, in steps of 50 cm⁻¹ from zero, the shares of the heat are 36, 27, 14, 5, 1, 3, 9 and 6%. By branch, counted from the lowest at each wavevector, the first 6 carry 17, 19, 20, 2, 1 and 1%, and the other 9 together 41%.", "These are the 8 modes with the largest shares of the heat on this mesh of 2,197 wavevectors, each with its number of equivalent wavevectors, its frequency, speed and lifetime, and their joint share: branch 3 at q = (1/13, 1/13, 0), ×12, 32 cm⁻¹, 4.3 km/s, 8.6 ps, 3.7%; branch 1 at q = (1/13, 0, 0), ×6, 14 cm⁻¹, 2.8 km/s, 30 ps, 3.1%; branch 2 at q = (1/13, 0, 0), ×6, 14 cm⁻¹, 2.8 km/s, 30 ps, 3.1%; branch 1 at q = (1/13, 1/13, 0), ×12, 20 cm⁻¹, 2.8 km/s, 17 ps, 3.0%; branch 3 at q = (1/13, 0, 0), ×6, 23 cm⁻¹, 4.6 km/s, 8.0 ps, 2.3%; branch 1 at q = (2/13, 1/13, 0), ×24, 31 cm⁻¹, 2.5 km/s, 7.5 ps, 1.7%; branch 3 at q = (1/13, 1/13, 1/13), ×8, 39 cm⁻¹, 4.2 km/s, 6.9 ps, 1.7%; branch 3 at q = (2/13, 1/13, 0), ×24, 49 cm⁻¹, 3.8 km/s, 2.9 ps, 1.5%. The modes nearest Γ also stand for the longer waves that the mesh misses, so their shares, and those of the lowest frequencies, depend on the mesh. The four-phonon rates are sampled at random, so the lifetime and share of a mode that is scattered mostly that way can be far off.", "It would be 33% higher without four-phonon scattering, the same with one isotope of each element, and 3% lower by relaxation times, which treat every collision as resisting the flow. Tunnelling between modes gives 15% of it, or 0.21 W/(m K), which is left out of the shares of the heat above. Our own correction for the longest sound waves, which phono3py's mesh samples poorly, gives 6% of the conductivity. In grains of 100 nm, whose walls scatter every phonon, it is 1.23 W/(m K), or 92% as much. Of the heat in those grains, tunnelling aside, half is carried below 76 cm⁻¹ and nine tenths below 315, and the lowest three branches carry 51%. Tunnelling isn't calculated again for the mean values without four-phonon scattering, with one isotope of each element and in grains, but is held at 0.21 W/(m K).", "By the fitted force constants, the lowest optical mode at Γ is 79 cm⁻¹, with 100% of its kinetic energy on Sr; and the lowest mode of the waves that double the cell, at M, is 27 cm⁻¹, with 100% of its kinetic energy on Sr. Under 40 cm⁻¹ the fit can be off by tens of cm⁻¹, and can hide a weak instability.", "At 600 K its phonons are strongly damped. Heat then also shifts their frequencies, which is left out, and can change the value by a third or more.", "A separate calculation of its harmonic spectrum, by frozen waves, found no imaginary mode at its own wavevectors.", "The remaining notes are on the crystal's structure and ground state.", "Learned potentials relaxed some other structures of this formula and put them higher, and DFT didn't calculate them, so one may still be lower."]}, "run_times": {"this_property": ["Drawing of randomly displaced supercells: 1 s on 4 vCPUs (Intel Xeon).", "r²SCAN+rVV10 single point, 62 runs: from 5 s (20 atoms, 18 k-points) to 20 s (30 atoms, 24 k-points) on 16 vCPUs (AMD EPYC), summing to 12 min.", "r²SCAN+rVV10 single point, 16 runs (20 atoms): from 9 s (2×2×2 k-mesh) to 20 s (16 k-points) on 4 vCPUs (AMD EPYC), summing to 4.1 min.", "r²SCAN DFPT permittivity and Born charges with their ground state (5 atoms, 7×7×7 k-mesh, 14×14×14 k-mesh for the density and further k-points of its own for the field's response): 36 s on 4 vCPUs (AMD EPYC).", "phono3py and FourPhonon, phonon Boltzmann transport with three-phonon scattering and randomly sampled four-phonon processes, after a fit of force constants to given forces (5 atoms, 2,197 three-phonon q-points): 65 s on 16 vCPUs (AMD EPYC).", "Together these used 3.7 vCPU-hours."]}}